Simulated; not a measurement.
{"formula": "Au(SeO3)Cl", "space_group": "P-1", "property": "point defect", "of": {"defect": "Co on Au's site", "site": ["Au", "2i", 0.003, 0.5801, 0.1864]}, "method": {"name": "HSE06 supercell at one k-point, with the atoms held where r²SCAN+rVV10 left them after a search in PBEsol, and corrected for its size", "program": "VASP 6.6.1, with our DFT code for the band gap and the permittivities, and pydefect 0.10.1 for the correction", "known_error": "Twelve levels of V to Ni in five semiconductors, none an oxide or halide, lay 0.2 eV too near the valence band on average and up to 0.75."}, "notes": ["Charges from +2 to −2 were calculated, in a supercell of 72 atoms whose images lie 10.8 Å apart. There, at one mean-value k-point, away from Γ, VASP relaxed 28 defect structures with PBEsol, and then, with r²SCAN+rVV10, the best at each charge that the defect held. A relaxation stops, often at its first step in the second functional, once it is predicted to gain under 4 meV more in the first or 8 meV in the second, and that gain is counted. One that runs out of steps may have up to 50 meV left. The size correction (after Kumagai and Oba) uses a static permittivity of 4.0 to 8.3 by axis. Of three sites it is on the one that is lowest at a charge of 0, by 0.15 and 0.51 eV in PBEsol. Its other charges were started only there, and on another site its levels may differ.", "Where Co has a partly filled d or f shell, its levels are less sure, since its structures and spins come from semilocal functionals, and a hybrid too can misplace such a shell.", "An electron that might trap itself beside it wasn't sought. Only the nearest neighbours are listed, so longer bonds may be left out.", "The remaining notes are on the crystal's structure and ground state.", "In our tests on compounds of Rh, Ir, Pd, Pt or Au with oxygen or a halogen, the gap in r²SCAN+rVV10 was typically 30 to 50% narrower than HSE06's, which may itself be too wide."], "caution": "Some of these results are doubtful; see the notes after them.", "structure": {"cell": {"a": 4.171, "b": 9.725, "c": 10.543, "alpha": 80.25, "beta": 87.65, "gamma": 86.92}, "sites": [["Au", "1a", 0, 0, 0], ["Au", "1b", 0, 0, 0.5], ["Au", "2i", 0.003, 0.5801, 0.1864], ["Se", "2i", 0.2212, 0.7134, 0.8982], ["Se", "2i", 0.3072, 0.1337, 0.7263], ["Cl", "2i", 0.2719, 0.1992, 0.432], ["Cl", "2i", 0.357, 0.497, 0.654], ["O", "2i", 0.0288, 0.7628, 0.2457], ["O", "2i", 0.0864, 0.0043, 0.6831], ["O", "2i", 0.0695, 0.3982, 0.1261], ["O", "2i", 0.0886, 0.1706, 0.0699], ["O", "2i", 0.3447, 0.6468, 0.0502], ["O", "2i", 0.3766, 0.0459, 0.8788]], "relaxed_in": "r²SCAN+rVV10", "starting_structure": "a measured one from the Crystallography Open Database"}, "values": {"host_band_gap_eV": 2.75, "stable_charges": [0, -1], "transition_levels": [{"charges": "0/-1", "above_valence_band_eV": 1.97, "below_conduction_band_eV": 0.79}]}, "ground_state": {"method": "r²SCAN+rVV10", "program": "our DFT code", "energy_above_hull_meV_per_atom": 0, "magnetic_order": "none"}, "notes_on_the_results": {"notes": ["VASP then ran HSE06 on four of the defect's structures and on the perfect cell, with the atoms held. Those are the states that were stable in r²SCAN or might become so, with any other spin that lay lowest in PBEsol but that neither of the two could hold, and the hybrid hasn't tested any other charge. The valence-band top is the perfect cell's highest level, moved by r²SCAN's step from its k-point to the true top, and the gap of 2.8 eV is HSE06's by our DFT code. These values leave out spin–orbit coupling, which hardly changes the ground state's gap.", "As the Fermi level rises through the gap, the defect's charge goes from 0 to −1. (0/−1) lies 1.97 eV above the valence-band top and 0.79 eV below the conduction-band bottom. No positive state was found to be stable in the gap (though the crossing (+1/0) lies only 0.08 eV inside the valence band).", "Counting from the valence-band top, the study from r²SCAN+rVV10's energies, in the same gap, has (+1/0) at 0.56 eV; (0/−1) at 2.33 eV.", "At a charge of 0, with two unpaired electrons and 92% of the atoms' spin on one Co, it has 3 O at 1.83 to 1.93 Å and 2 Cl at 2.16 to 2.55 Å, where Au had 3 O at 1.98 to 2.03 Å and 1 Cl at 2.27 Å. At a charge of −1, with three unpaired electrons and 92% of the atoms' spin on one Co, it has 3 O at 1.94 to 2.03 Å and 2 Cl at 2.27 to 2.58 Å, where Au had 3 O at 1.98 to 2.03 Å and 1 Cl at 2.27 Å.", "In HSE06 some of the charge is in a band at a charge of −2, so that state is left out.", "At a charge of −1, HSE06 leaves a force of 0.8 eV/Å, net of any in the perfect cell, on an atom, so that state might gain up to some tenths of an eV by relaxing.", "HSE06 often makes so wide a gap too narrow, by a few tenths of an eV or, in the widest, by over 2 eV, so levels may lie further from one edge or both than is given, and one just inside the true gap may be missed."]}, "run_times": {"this_property": ["Our DFT code, r²SCAN single point (24 atoms, 24 k-points): 25 s on 4 vCPUs (AMD EPYC).", "Our DFT code, r²SCAN single point (24 atoms, 96 k-points): 20 s on 16 vCPUs (AMD EPYC).", "Our DFT code, r²SCAN single point with band energies, 3 runs (24 atoms, 24 k-points): from 13 s (bands at 30 k-points) to 21 s (bands at 109 k-points) on 16 vCPUs (AMD EPYC), summing to 54 s.", "Our DFT code, HSE06 single point with band energies (24 atoms, 24 k-points, bands at 1 k-point): 4.6 min on 16 vCPUs (Intel Xeon).", "Our DFT code, r²SCAN single point with band energies (24 atoms, 56 k-points, bands at 4 k-points): 14 s on 16 vCPUs (Intel Xeon).", "Our DFT code, r²SCAN DFPT Γ-point phonons, permittivity and Born charges with their ground state (24 atoms, 40 k-points, further k-points of its own for the field's response): 4.0 min on 16 vCPUs (Intel Xeon).", "pydefect, finite-size charge corrections, 31 runs: 2 to 4 s each on 4 vCPUs, summing to 79 s.", "Its runs, timed or not, include those on the perfect crystal, and the semilocal search for the defect's structures."]}}